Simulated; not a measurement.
{"formula": "Mg2Rh4GaSn", "space_group": "P4/mmm", "property": "phonon-limited electrical resistivity", "method": {"name": "Harmonic phonons and their coupling to the electrons by linear response in r²SCAN, without spin–orbit coupling, and then the Boltzmann equation, whose result our own script scales to the converged plasma energy", "program": "dft", "known_error": "In our tests it gave 0.35 to 1.6 times the measured resistivities of 37 compounds, and typically 0.85 times."}, "notes": ["The mesh of phonons stands for a supercell 12 Å wide. The electrons' smearing of 0.4 eV, with which the phonons were calculated, can hide a weak charge-density wave. For the sums over the Fermi surface, the phonons and their coupling were interpolated onto a much denser mesh.", "The resistivity that is given without an axis is the inverse of the conductivity's mean over directions, the mean free path is a mean too, and the plasma energy a root mean square.", "In our tests on 20 superconductors, λ in r²SCAN was typically 1.5 times the value inferred from experiment."], "caution": "Some of these results are doubtful; see the notes after them.", "values": {"resistivity_300K_microohm_cm": 4.2, "resistivity_by_axis_300K_microohm_cm": {"a": 4.1, "c": 4.2}, "resistivity_rise_300K_percent_per_K": 0.37, "resistivity_77K_microohm_cm": 0.61, "resistivity_of_8nm_wire_along_best_of_three_axes_300K_microohm_cm": 32, "current_weighted_mean_free_path_300K_nm": 57, "drude_lifetime_300K_fs": 57, "electronic_thermal_conductivity_by_wiedemann_franz_300K_W_per_m_K": 180, "plasma_energy_eV": 4.5, "plasma_energy_by_axis_eV": {"a": 4.5, "c": 4.5}, "root_mean_square_fermi_speed_1e6_m_per_s": 0.7, "states_of_both_spins_at_fermi_level_per_eV_per_atom": 0.23, "electron_phonon_coupling_lambda": 0.07, "transport_electron_phonon_coupling": 0.08, "phonon_energy_below_which_half_of_the_transport_coupling_lies_meV": 18, "phonon_energy_below_which_half_of_the_resistivity_at_77K_lies_meV": 17}, "structure": {"cell": {"a": 4.361, "c": 6.174}, "sites": [["Mg", "1a", 0, 0, 0], ["Mg", "1d", 0.5, 0.5, 0.5], ["Rh", "4i", 0, 0.5, 0.2578], ["Ga", "1b", 0, 0, 0.5], ["Sn", "1c", 0.5, 0.5, 0]], "relaxed_in": "r²SCAN", "starting_structure": "a calculated one from the Open Quantum Materials Database"}, "ground_state": {"method": "r²SCAN", "program": "dft", "energy_above_hull_meV_per_atom": 0, "magnetic_order": "none"}, "notes_on_the_results": {"notes": ["The density of states is averaged over much less than 0.1 eV, and a mean over that range differs from it.", "In μΩ cm, the resistivity is 1207 times the transport coupling, λ_tr, over the square of the plasma energy in eV, times 0.95 for how fully 300 K excites the phonons, and times 0.90 for the rest: the current favours the states that scatter least, and the bands change within kT of the Fermi level. The rise with temperature and the value at 77 K are by Ziman's formula, which at 77 K lay 10 to 80% above the full Boltzmann equation in our tests.", "The wire is a square one along a, the best of three directions at right angles, whose walls scatter every electron diffusely. Wires in other directions may differ: in our two tests on cubic metals, they gave up to 7% more in NiAl, and about twice as much in ReO₃.", "The mean free path isn't scaled to the converged plasma energy, and its convergence with the mesh for the Fermi surface wasn't checked. With an eighth of the points on the mesh for the Fermi surface, the resistivity comes out within 1%, and the wire's differs by under 1%. The density of states on the mesh for the Fermi surface is 5% above the converged one, so λ is probably about as much too high. The figure that is given for the states at the Fermi level is the converged one, and not the mesh's. The phonons' own mesh wasn't refined. At q = (0.5, 0, 0), q = (0.5, 0, 0.5), q = (0.5, 0.5, 0) and q = (0.5, 0.5, 0.5) in the reciprocal axes of the cell that is given, where a distortion would double the primitive cell, the phonons are merely interpolated, so an instability there could be missed."]}, "run_times": {"this_property": ["r²SCAN single point, 2 runs (8 atoms): 8 s (72 k-points) and 17 s (720 k-points) on 4 vCPUs (Intel Xeon).", "r²SCAN relaxation (8 atoms, 360 k-points, 2 steps): 19 s on 4 vCPUs (Intel Xeon).", "r²SCAN DFPT electron–phonon coupling with its ground state, Boltzmann resistivity and Eliashberg equations (8 atoms, 486 k-points, 18-point q-mesh, 9,216-point fine k- and q-mesh): 10 min on 60 vCPUs (Intel Xeon).", "Together these used 11 vCPU-hours."]}}